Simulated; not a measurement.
{"subject": "Segregation of Si in place of Mo to the coincidence interface of tetragonal MoSi2(110) with Ru(0001)", "series": ["Guests in place of Mo at the coincidence interface of tetragonal MoSi2(110) with Ru(0001), in which the guest changes", "Si in place of Mo at the interfaces of MoSi2 (C11b), in which the other material or the faces that meet changes"], "method": "Plane-wave PAW r²SCAN, at a cutoff of 450 eV, with no spin–orbit coupling, zero-point energy or entropy. The periodic cell has 202 sites and one guest for every 1.24 nm² of the interface, 11.9 Å from its images. Its size is fixed, and its second interface, whose atoms are held, is 13.5 Å away across the MoSi2. The learned potential PET-MAD proposed forms at the interface from 66 starts. r²SCAN relaxed 8 of those forms, mostly the likeliest to be lowest. The perfect crystal, in a cell of 81 sites, was searched likewise. A guest beside a vacancy wasn't tried, and a large one may lie lower there. Nor was it tried on the sites of the Ru or inside that, where it may lie lower. Relaxations ran to 0.015 eV/Å, looser than the program's default, on 4 k-points with a Gaussian smearing of 0.25 eV. Each energy is a single point on 21 k-points, at a smearing of 0.15 eV, with a search for lower electronic states, extrapolated to no smearing. In those the program solves a few k-points and interpolates to the rest, which isn't its default, and the search's trials take a coarser mesh. The other cells' meshes are about as dense. The other methods are such single points on r²SCAN's lowest structures, scaled to their own volume of MoSi2: PBEsol (360 eV, lengths × 0.9978) and RPBE (360 eV, lengths × 1.0101). Neighbours are an element's atoms up to 1.25 times as far as its nearest. A segregation energy is a form's energy less that of the guest's lowest form in the perfect crystal, so a negative one means that the interface binds it. The perfect crystal's lowest form was also relaxed in r²SCAN in a cell of 432 sites. That changes its lowest energy by -0.42 eV in r²SCAN, -0.34 eV in PBEsol and -0.31 eV in RPBE, and the segregation energies count from there. Whether the guest would dissolve or precipitate isn't tested.", "known_errors": "In our tests on 6 cases at interfaces, twice the area moved the lowest segregation energy by 0.04 eV on average (8% of the mean size, and at most 0.11 eV), and the change in the work of separation by 0.07 eV on average (8% of the mean size, and at most 0.18 eV). Harder searches on other potentials found a form over 0.05 eV lower, in the bulk or at the interface, in none of 20 random cases, and on the faces in 4 of 20. None of those tests had a compound wire or SiO2. In MoSi2 and WSi2 a defect's energy can converge slowly with the cell's size. So a weak binding's sign may differ at a lower coverage. ", "lab_check": "Too few measurements could be compared to pass or fail our segregation energies at interfaces. Against the only one, a loosely measured enthalpy at Al's interface with Al₂O₃, r²SCAN bound the guest too weakly, by 57% of the measured size.", "clean_interface": {"method": "r²SCAN", "surface_cells_of_wire_and_partner": [7, 19], "angle_between_their_shortest_lattice_vectors_deg": 4.2, "wire_strain_percent": 0, "partner_principal_strains_percent": [1.6, 1.3], "wire_thickness_A": 13.5, "partner_thickness_A": 8.6, "wire_atoms_in_a_full_layer": 21, "wire_atoms_added_at_the_interface": 0, "wires_outer_layers": [{"atoms": 21, "spacing_from_the_partners_first_layer_A": 2.22}], "pairs_across_the_interface": {"Mo-Ru": {"shortest_A": 2.49, "within_3.6_A": {"pairs_per_nm2": 21.8, "mean_A": 2.98}}, "Si-Ru": {"shortest_A": 2.32, "within_3.08_A": {"pairs_per_nm2": 26.6, "mean_A": 2.64}}}, "work_of_separation_J_m2": 4.24, "work_of_parting_one_layer_within_the_wire_J_m2": 3.73, "found_by": "learned potentials' searches over translations and the number of the wire's formula units, with the lowest forms relaxed in r²SCAN. The orientation and termination were chosen, and the interface was kept sharp."}, "doubts": ["Some of these results are doubtful; see the notes after them."], "in_the_perfect_crystal": [{"form": "in place of Mo", "r²SCAN": {"site_without_the_guest": {"neighbours": "10 Si at a mean 2.60 Å and 4 Mo at a mean 3.20 Å", "Voronoi_volume_A3": 13.3}, "guest_off_that_site_A": 0.4, "guest_to_neighbours_A": {"Si": [2.43, 2.43, 2.64, 2.64, 2.68, 2.68, 2.68, 2.69, 2.97, 2.97], "Mo": [2.92, 2.92, 3.54, 3.54]}, "guest_Voronoi_volume_A3": 13.9, "largest_move_of_the_host_A": 0.17, "guest_Bader_charge_e": 0.02}}], "at_the_interface": [{"form": "in place of Mo, 1.1 Å from the plane", "such_places_per_nm2": 0.81, "r²SCAN": {"site_without_the_guest": {"neighbours": "2 Ru at a mean 2.77 Å, 8 Si at a mean 2.62 Å and 2 Mo at a mean 3.19 Å", "Voronoi_volume_A3": 13.7}, "guest_off_that_site_A": 0.36, "guest_to_neighbours_A": {"Ru": [2.41], "Si": [2.42, 2.44, 2.66, 2.78, 2.78, 2.79, 2.79, 2.84], "Mo": [2.86, 2.93]}, "guest_Voronoi_volume_A3": 14.0, "largest_move_of_the_host_A": 0.34, "guest_Bader_charge_e": -0.16, "segregation_energy_eV": -3.65}}, {"form": "in place of Mo, 1.1 Å from the plane", "such_places_per_nm2": 0.81, "r²SCAN": {"site_without_the_guest": {"neighbours": "2 Ru at a mean 2.78 Å, 8 Si at a mean 2.61 Å and 2 Mo at a mean 3.19 Å", "Voronoi_volume_A3": 13.6}, "guest_off_that_site_A": 0.37, "guest_to_neighbours_A": {"Si": [2.44, 2.45, 2.67, 2.74, 2.78, 2.8, 2.81, 2.85], "Ru": [2.46], "Mo": [2.86, 2.99]}, "guest_Voronoi_volume_A3": 14.2, "largest_move_of_the_host_A": 0.3, "guest_Bader_charge_e": -0.2, "segregation_energy_eV": -3.59}}, {"form": "in place of Mo, 1.1 Å from the plane (the roomiest site)", "such_places_per_nm2": 0.81, "r²SCAN": {"site_without_the_guest": {"neighbours": "3 Ru at a mean 2.87 Å, 8 Si at a mean 2.62 Å and 2 Mo at a mean 3.18 Å", "Voronoi_volume_A3": 13.7}, "guest_off_that_site_A": 0.33, "guest_to_neighbours_A": {"Ru": [2.34], "Si": [2.4, 2.45, 2.67, 2.77, 2.78, 2.78, 2.79, 2.81], "Mo": [2.89, 2.9]}, "guest_Voronoi_volume_A3": 13.8, "largest_move_of_the_host_A": 0.48, "guest_Bader_charge_e": 0.0, "segregation_energy_eV": -3.52}}, {"form": "in place of Mo, 1.2 Å from the plane", "such_places_per_nm2": 0.81, "r²SCAN": {"site_without_the_guest": {"neighbours": "8 Si at a mean 2.60 Å, 3 Ru at a mean 2.84 Å and 2 Mo at a mean 3.17 Å", "Voronoi_volume_A3": 13.5}, "guest_to_neighbours_A": {"Ru": [2.4, 2.5], "Si": [2.56, 2.57, 2.59, 2.69, 2.78, 2.79, 2.81, 2.82], "Mo": [3.01, 3.05]}, "guest_Voronoi_volume_A3": 13.8, "largest_move_of_the_host_A": 0.39, "guest_Bader_charge_e": 0.16, "segregation_energy_eV": -3.36}}, {"form": "in place of Mo, 1.1 Å from the plane", "such_places_per_nm2": 0.81, "r²SCAN": {"site_without_the_guest": {"neighbours": "8 Si at a mean 2.61 Å, 3 Ru at a mean 2.82 Å and 2 Mo at a mean 3.17 Å", "Voronoi_volume_A3": 13.6}, "guest_to_neighbours_A": {"Ru": [2.35, 2.6], "Si": [2.48, 2.48, 2.61, 2.63, 2.74, 2.87, 2.89, 2.89], "Mo": [2.92, 3.22]}, "guest_Voronoi_volume_A3": 13.7, "largest_move_of_the_host_A": 0.47, "guest_Bader_charge_e": 0.2, "segregation_energy_eV": -3.32}}, {"form": "in place of Mo, 1.2 Å from the plane", "such_places_per_nm2": 0.81, "r²SCAN": {"site_without_the_guest": {"neighbours": "8 Si at a mean 2.58 Å, 3 Ru at a mean 2.83 Å and 2 Mo at a mean 3.17 Å", "Voronoi_volume_A3": 13.4}, "guest_to_neighbours_A": {"Ru": [2.38, 2.56], "Si": [2.53, 2.56, 2.57, 2.61, 2.7, 2.71, 2.77, 2.81], "Mo": [3.13, 3.25]}, "guest_Voronoi_volume_A3": 13.4, "largest_move_of_the_host_A": 0.28, "guest_Bader_charge_e": 0.22, "segregation_energy_eV": -3.18}}, {"form": "in place of Mo, 1.2 Å from the plane (the tightest site)", "such_places_per_nm2": 0.81, "r²SCAN": {"site_without_the_guest": {"neighbours": "8 Si at a mean 2.58 Å, 3 Ru at a mean 2.81 Å and 2 Mo at a mean 3.16 Å", "Voronoi_volume_A3": 13.2}, "guest_off_that_site_A": 0.45, "guest_to_neighbours_A": {"Si": [2.37, 2.64, 2.64, 2.64, 2.65, 2.66], "Ru": [2.42, 2.5, 2.51]}, "guest_Voronoi_volume_A3": 13.3, "largest_move_of_the_host_A": 0.46, "guest_Bader_charge_e": 0.22, "segregation_energy_eV": -2.99}}], "lowest_form": {"segregation_energy_eV": {"r²SCAN": -3.65, "PBEsol": -3.35, "RPBE": -3.3}, "agreement": "The methods agree on the sign. In r²SCAN, PBEsol and RPBE the interface binds the guest. They span 0.35 eV, or 10% of the largest."}, "cohesion": {"method": "The cell is parted between its two materials by 13 Å of vacuum, with a dipole correction, and relaxed. The change in the work of separation is the guest's energy on the faces less that in its lowest form at the interface (Rice and Wang's measure), so a positive one strengthens it and a negative one embrittles it. This is ideal brittle parting, with no plasticity, and it matters only as far as the guest gathers there. r²SCAN relaxed 3 of the potential's forms on the faces. The two materials stay joined at the cell's second interface.", "lab_check": "This sort missed its lab check, of the sign of a guest's effect on adhesion. With the guest in the lowest form that counted on either face, r²SCAN (in some cases r²SCAN+rVV10) had the right sign in 12 of 13 cases where it lowers a measured adhesion, and in 6 of 11 where it raises one (3 of 11 before we found values on oxides' faces unsound, and stopped counting them). With the guest kept on the wire's face those were 9 of 13 and 9 of 11. Most of the measurements are loose, and a bare face can be far more reactive than a real one.", "with_the_guest_on_the_face_of_the_wire": {"form": "in place of Mo, 0.3 Å beneath the outermost plane of the face of MoSi2", "r²SCAN": {"site_without_the_guest": {"neighbours": "8 Si at a mean 2.59 Å and 2 Mo at a mean 3.15 Å"}, "guest_to_neighbours_A": {"Si": [2.48, 2.48, 2.72, 2.73, 2.8, 2.81, 2.81, 2.82], "Mo": [2.98, 2.98]}, "largest_move_of_the_host_A": 0.22, "guest_Bader_charge_e": -0.24, "change_in_work_function_eV": 0.18, "segregation_energy_eV": -4.52}, "change_in_work_of_separation_eV_per_guest": {"r²SCAN": -0.88, "PBEsol": -0.89, "RPBE": -0.81}, "at_this_coverage": {"r²SCAN": {"J_m2": -0.11, "percent_of_the_clean_work": -2.7}}, "agreement": "The methods agree on the sign. In r²SCAN, PBEsol and RPBE it lowers the work of this parting, which isn't the easiest. They span 0.08 eV, or 9% of the largest."}, "with_the_guest_on_the_face_of_the_other_material": {"form": "1.6 Å beyond the outermost plane of the face of Ru, with one Mo site left empty on the other face", "r²SCAN": {"site_without_the_guest": {"neighbours": "8 Si at a mean 2.59 Å and 2 Mo at a mean 3.15 Å"}, "guest_to_neighbours_A": {"Ru": [2.34, 2.34, 2.34]}, "largest_move_of_the_host_A": 0.15, "guest_Bader_charge_e": 0.56, "change_in_work_function_eV": 0.02, "segregation_energy_eV": -5.23}, "change_in_work_of_separation_eV_per_guest": {"r²SCAN": -1.58, "PBEsol": -1.4, "RPBE": -1.34}, "at_this_coverage": {"r²SCAN": {"J_m2": -0.2, "percent_of_the_clean_work": -4.8}}, "agreement": "The methods agree on the sign. In r²SCAN, PBEsol and RPBE it lowers the work of separation of the interface. They span 0.24 eV, or 15% of the largest."}, "notes_on_the_results": {"doubts": ["The clean MoSi2 parts more easily within itself, so this isn't where the joint would break, and its own atoms may also gain by staying on the other face."]}}, "structure": {"about": "The lowest form at the interface, relaxed in r²SCAN, in Å, from the guest outwards. The interface is normal to z.", "cell": [[11.283, 3.918, 0.0], [2.226, 11.755, 0.0], [-0.141, 0.486, 22.089]], "atoms": "Si 0.00 0.00 0.00; Ru 0.16 0.39 2.37; Si 1.18 0.61 -2.02; Si -1.17 -0.75 -2.01; Si 0.02 2.61 0.51; Si 2.37 1.34 0.53; Si -2.37 1.41 0.33; Si -2.41 -1.33 0.46; Si 0.04 -2.74 0.51; Si 2.41 -1.43 0.47; Mo -1.10 1.85 -1.89; Mo 1.12 -1.98 -1.86; Ru -1.37 -1.98 2.43; Ru 1.36 -2.10 2.50; Ru -2.59 0.51 2.48; Ru 2.87 0.15 2.55; Si 1.13 3.20 -1.93; Si -3.40 0.59 -1.93; Si 3.41 -0.73 -1.91; Si -1.10 -3.35 -1.89; Ru -1.10 2.88 2.59; Ru 1.69 2.64 2.60; Mo 0.01 -0.09 -4.18; Mo 3.38 1.88 -1.94; Mo -3.35 -2.03 -1.91; Mo -2.27 3.84 0.23; Mo 2.26 3.86 0.26; Mo -4.53 -0.05 0.25; Mo 4.54 -0.04 0.29; Mo 2.29 -3.96 0.29; Mo -2.20 -4.02 0.29; Ru -1.23 -0.32 4.59; Ru 1.43 -0.53 4.62; Si -0.01 2.52 -4.21; Si -2.25 1.23 -4.20; Si 2.26 -1.40 -4.19; Si 2.28 1.23 -4.23; Si 0.02 -2.69 -4.18; Si -2.27 -1.41 -4.21; Si -1.16 4.49 -1.96; Ru -0.16 -4.39 2.47; Si -3.40 3.19 -1.93; Ru 0.27 1.94 4.67; Ru -4.09 -1.73 2.55; Si 3.39 -3.34 -1.94; Si 1.16 -4.63 -1.91; Si -0.08 5.18 0.24; Ru 4.05 -2.25 2.42; Si 4.56 2.59 0.16; Si -4.61 2.51 0.46; Si -4.51 -2.74 0.41; Si 4.62 -2.78 0.23; Si 0.06 -5.39 0.34; Ru -0.05 -2.78 4.67; Ru -3.69 3.09 2.62; Ru 4.42 2.39 2.55; Ru -2.44 2.10 4.65; Ru 0.58 5.13 2.52; Ru -2.97 -4.18 2.70; Ru 3.01 1.74 4.65; Si 3.39 4.50 -1.94; Ru -2.78 -2.55 4.66; Si -3.36 -4.64 -1.90; Mo -2.26 3.82 -4.19; Mo 2.25 3.83 -4.20; Ru 2.67 -3.00 4.65; Ru -4.00 -0.11 4.69; Mo -4.51 -0.09 -4.20; Mo 4.52 -0.08 -4.20; Mo 2.26 -3.99 -4.18; Mo -2.24 -4.00 -4.19; Mo 1.13 5.80 -1.94; Ru 4.24 -0.73 4.68; Ru 3.26 4.91 2.59; Ru -0.87 4.43 4.66; Ru 1.84 4.23 4.69; Si 1.12 0.55 -6.47; Si -1.11 -0.75 -6.47; Si 0.01 5.14 -4.20; Si 4.50 2.52 -4.20; Si -4.54 2.52 -4.19; Si -4.49 -2.70 -4.18; Si 4.54 -2.69 -4.18; Si 0.01 -5.32 -4.20; Ru 0.17 0.39 6.76; Mo -1.13 1.85 -6.45; Si 5.67 3.21 -1.98; Si -5.63 -3.35 -1.93; Mo 1.13 -2.06 -6.45; Si 4.53 5.15 0.47; Si -4.48 -5.25 0.51; Ru -1.59 -5.06 4.66; Ru -1.35 -1.87 6.77; Ru 1.36 -2.08 6.74; Ru -2.55 0.57 6.78; Ru 2.90 0.14 6.67; Si 1.14 3.17 -6.48; Si -3.40 0.55 -6.47; Si 3.40 -0.75 -6.46; Ru -5.60 -3.96 2.63; Si -1.13 -3.38 -6.46; Ru -1.02 2.85 6.73; Ru 1.71 2.67 6.74; Mo 3.39 1.86 -6.46; Mo -3.38 -2.06 -6.45; Ru -5.53 -2.35 4.66; Ru 4.55 4.01 4.66; Si -1.15 4.46 -6.47; Si -3.39 3.17 -6.46; Si 3.38 -3.37 -6.46; Si 4.52 5.15 -4.20; Ru -0.16 -4.36 6.75; Ru 5.96 4.74 2.61; Si 1.15 -4.66 -6.46; Ru -4.09 -1.67 6.75; Ru -4.36 -4.87 4.75; Si -4.50 -5.32 -4.20; Ru 4.07 -2.30 6.77; Ru -3.71 3.09 6.68; Ru -4.46 -6.48 2.61; Mo 5.63 5.80 -1.97; Ru -2.92 -4.13 6.70; Mo -5.63 -5.93 -1.95; Ru 4.44 2.46 6.79; Ru 0.54 5.13 6.78; Si 3.37 4.46 -6.48; Si -3.36 -4.67 -6.46; Ru 3.36 6.50 4.68; Mo 0.01 -0.11 -8.71; Mo -1.11 -5.98 -6.45; Ru 1.52 -0.47 8.81; Ru -1.21 -0.27 8.88; Ru 4.83 7.09 2.67; Ru 3.26 4.92 6.77; Ru 0.34 1.98 8.86; Si -0.02 2.49 -8.74; Si -2.29 -1.44 -8.68; Si -2.26 1.20 -8.74; Si 2.27 1.20 -8.76; Si 2.26 -1.42 -8.74; Si 0.00 -2.73 -8.73; Si 5.65 3.18 -6.47; Si -5.65 -3.37 -6.46; Ru -0.07 -2.78 8.86; Ru 2.99 1.69 8.74; Ru -2.48 2.21 8.82; Ru -2.77 -2.60 8.84; Ru -5.65 -3.88 6.79; Ru -3.99 -0.03 8.87; Mo -2.27 3.78 -8.71; Ru 2.62 -2.99 8.93; Mo 2.25 3.80 -8.73; Mo 4.51 -0.11 -8.70; Mo -4.53 -0.10 -8.72; Ru 4.26 -0.73 8.83; Mo -2.24 -4.04 -8.70; Mo 2.25 -4.03 -8.72; Ru 6.11 6.28 4.73; Ru -0.82 4.39 9.01; Ru 1.87 4.20 8.96; Si 0.00 5.11 -8.72; Si 4.51 2.50 -8.74; Ru 5.97 4.69 6.77; Si -4.55 2.50 -8.76; Si -4.50 -2.73 -8.72; Si 4.54 -2.72 -8.70; Ru -1.64 -4.95 8.75; Si 0.00 -5.35 -8.75; Ru -5.90 -7.07 4.66; Mo 5.63 5.78 -6.45; Ru -4.40 -6.47 6.78; Mo -5.63 -5.98 -6.45; Ru -5.52 -2.27 8.97; Si -1.17 -0.80 -10.81; Ru 4.60 4.14 9.03; Ru -4.40 -4.85 8.80; Ru 4.78 7.19 6.78; Si 1.01 0.97 11.00; Si 4.50 5.11 -8.76; Mo -1.14 1.79 -10.96; Si -4.50 -5.35 -8.73; Mo 1.11 -2.08 -10.94; Si 3.22 -0.25 10.96; Si -1.31 -2.91 10.99; Si 1.08 3.09 -11.02; Ru 3.32 6.51 8.99; Si -3.55 1.04 11.01; Mo -3.38 -2.10 -10.92; Mo 3.42 1.87 -10.97; Si -1.22 4.53 -10.91; Si 3.45 -3.37 -10.90; Si 1.10 -4.60 -11.01; Si -3.55 3.57 10.96; Si -3.47 -4.20 10.95; Ru 6.19 6.31 8.73; Si 3.21 4.93 11.00; Mo -1.12 -6.06 -10.96; Ru -5.84 -7.03 8.83; Si -5.61 -3.50 -10.90; Si 5.73 3.07 -11.00; Mo 5.57 5.78 -10.96; Mo -5.63 -6.00 -10.90"}, "notes_on_the_results": {"doubts": ["Some forms at the interface were set aside, since their host stayed below the clean cell's energy without the guest. So that cell isn't its own lowest form.", "A form at the interface that relaxed about 2.0 eV lower isn't counted, since in it the host took a lower form of its own, whose gain isn't in that figure."]}, "run_times": ["relaxations with the learned potential PET-MAD, which propose the guest's sites, 3 runs (81 to 202 atoms): 64 to 483 s each on 16 vCPUs (AMD EPYC, Intel Xeon).", "r²SCAN relaxation, 3 runs (81 atoms): 62 to 137 s each on 8 vCPUs (AMD EPYC).", "r²SCAN single point, with a search for lower electronic states, in the DFT code, 4 runs (81 atoms): 231 to 327 s each on 8 vCPUs (AMD EPYC).", "PBEsol stresses of the perfect crystal, for its lattice, in the DFT code (3 atoms): 20 s on 16 vCPUs (AMD EPYC).", "PBEsol single point, with a search for lower electronic states, in the DFT code, 4 runs (81 atoms): 78 to 168 s each on 8 vCPUs (AMD EPYC, Intel Xeon).", "RPBE stresses of the perfect crystal, for its lattice, in the DFT code (3 atoms): 19 s on 16 vCPUs (AMD EPYC).", "RPBE single point, with a search for lower electronic states, in the DFT code, 4 runs (81 atoms): 99 to 144 s each on 8 vCPUs (AMD EPYC).", "r²SCAN relaxation, 13 runs (202 atoms): 269 to 561 s each on 16 vCPUs (AMD EPYC, Intel Xeon).", "r²SCAN single point, with a search for lower electronic states, in the DFT code, 3 runs (202 atoms): 53 to 83 s each on one H200.", "r²SCAN relaxation, 4 runs (202 atoms): 12 to 19 s each on one H200.", "r²SCAN single point, with a search for lower electronic states, in the DFT code, 7 runs (202 atoms): 1,182 to 1,835 s each on 16 vCPUs (AMD EPYC).", "PBEsol single point, with a search for lower electronic states, in the DFT code, 4 runs (202 atoms): 23 to 37 s each on one H200.", "RPBE single point, with a search for lower electronic states, in the DFT code, 4 runs (202 atoms): 25 to 37 s each on one H200.", "r²SCAN relaxation, 3 runs (202 to 432 atoms): 20 to 30 s each on one H100.", "r²SCAN single point, with a search for lower electronic states, in the DFT code, 3 runs (202 to 432 atoms): 45 to 102 s each on one H100.", "PBEsol single point, with a search for lower electronic states, in the DFT code, 3 runs (202 to 432 atoms): 21 to 43 s each on one H100.", "RPBE single point, with a search for lower electronic states, in the DFT code, 3 runs (202 to 432 atoms): 20 to 41 s each on one H100.", "rev-vdW-DF2 stresses of the perfect crystal, for its lattice, in the DFT code (3 atoms): 36 s on 16 vCPUs (Intel Xeon).", "rev-vdW-DF2 single point, with a search for lower electronic states, in the DFT code, 2 runs (81 atoms): 112 to 207 s each on 8 vCPUs (AMD EPYC, Intel Xeon).", "rev-vdW-DF2 single point, with a search for lower electronic states, in the DFT code, 2 runs (432 atoms): 21 to 34 s each on one H100."]}